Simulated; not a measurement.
{"material": "amorphous Hf₀.₈Si₀.₂O₂ on InGaAs₂", "family": "amorphous insulators on silicon, germanium and other cubic channels", "design": {"channel": "InGaAs2", "host": "Hf", "guest": "Si", "share": 0.2, "nitrogen": 0}, "what": "one periodic stack of amorphous Hf₀.₈Si₀.₂O₂ and InGaAs₂(001), with two interfaces", "formula": "Ga24Hf36In24As40O102Si9", "method": "A stack is periodic, with two abrupt interfaces on InGaAs₂(001), and has no native oxide, interlayer, hydrogen or fixed charge. Both of the channel's faces end in Ga and In. The insulator has just enough extra anions to take the electrons of the faces' cut bonds. The channel is an unstrained, ordered cell of eight atoms, and not a random alloy. The insulator was melted and quenched between the faces by the learned potential PET-MAD, with every mass set to 25 u, under restraints that keep the channel whole, its back bonds free of anions, the anions apart and the film unpolarised. Then r²SCAN relaxed it for up to about eight steps at one k-point, with the channel's inner planes held, and lined up the two sides by the potentials at their atoms. The insulator's edges are medians over 6 cells of the glass alone, which PET-MAD quenched and r²SCAN relaxed. They are from PBE0 with 1/ε∞ of exact exchange, in one snapshot of PET-MAD's zero-point and 300 K vibrations. The channel's edges are HSE06's at r²SCAN's lattice, with the valence edge raised as spin–orbit coupling raises r²SCAN's. The code is our DFT code, but for the channel's lattice and spin–orbit shift and the glass's ε∞, which are VASP's.", "check_against_measurements": {"summary": "This method failed its check, against internal photoemission from one group on 12 channels and photoemission from seven groups on silicon. Between channels, a change in the insulator's conduction edge over the channel's valence edge was 0.68 eV off (root mean square), where 0.5 was allowed and predicting no change gives 0.70. A change of insulator was 0.69 eV off for electrons, against 0.64, and 0.87 for holes, against 0.92. Without silica, both were about twice as far off as predicting no change. Against internal photoemission, the conduction edges of insulators other than silica lay 0.5 eV too low on silicon, on average, and 0.5 eV too high on germanium. Barriers for holes were 0.7 eV too high on average, and Al₂O₃'s and HfO₂'s on silicon 0.9 to 2.3 eV too high. Nine of the alloy channels weren't compared, SiGe among them. The channel's gap, which the barrier for electrons subtracts, is unchecked, as are the density, the permittivity and the bonds.", "properties": {}}, "caveats": ["The potential feels no long-range field, and it sets where the ions near the interface end up, and so the interface's dipole. Melting eight pairs again in r²SCAN moved their mean barriers by up to 0.7 eV, and the standard errors leave that out.", "A stack has a gap if r²SCAN gives it over 0.3 eV at its one k-point. The others are averaged in, and the mean is unsound if they are the majority.", "By our own rule, a cell is partly crystallised if its cations' strongest Bragg peak is over half a perfect crystal's. Glassy ones have 0.15 to 0.4 of it, and some lie between.", "The hybrid's gaps of these glasses can miss those of real films by about 2 eV either way. Silica's is 9.9 eV against a measured 8.9 (Afanas'ev and Stesmans, 2000)."], "against_photoemission": "This very pair wasn't compared. In the check's HfO₂ on InGaAs₂, the insulator's conduction edge over the channel's valence edge is within 0.1 eV of one group's measured value, and the barrier for holes is 0.55 eV above what follows from that group's gap of the insulator. This design may miss by another amount.", "this_stack": {"electron_barrier_ev": 2.952, "hole_barrier_ev": 3.126, "r2scan_gap_at_one_k_point_ev": 1.403}, "mean_of_all_stacks": {"electron_barrier_ev": 3.099, "hole_barrier_ev": 2.979, "percent_with_a_gap": 100.0}, "partly_crystallised": false, "strongest_bragg_peak_of_the_cations": 0.196, "mean_atom_of_the_channel_faces": {"bonds_to_insulator_anions": 2.062, "bonds_to_insulator_cations": 0.062, "bonds_along_the_face": 0.0, "share_with_under_four_bonds": 0.0}, "largest_force_left_ev_angstrom": 0.058, "quench_ps": 13.8, "structure_from_learned_potential": {"lattice_angstrom": [[11.782, 0.0, 0.0], [0.0, 11.782, 0.0], [0.0, 0.0, 31.169]], "sites_fractional": [["Ga", 0.9951, 0.9989, 0.4649], ["In", 0.2003, 0.2212, 0.4736], ["Ga", 0.9975, 0.5036, 0.4653], ["In", 0.2428, 0.7326, 0.4685], ["Ga", 0.469, 0.9654, 0.4774], ["In", 0.807, 0.293, 0.4731], ["Ga", 0.5245, 0.4948, 0.4812], ["In", 0.7832, 0.7853, 0.4748], ["As", 0.1122, 0.3703, 0.4219], ["As", 0.3796, 0.1246, 0.4343], ["As", 0.1145, 0.8676, 0.4227], ["As", 0.3954, 0.6114, 0.4302], ["As", 0.6258, 0.3699, 0.4303], ["As", 0.8824, 0.1301, 0.4217], ["As", 0.6112, 0.8711, 0.4289], ["As", 0.8832, 0.6383, 0.4236], ["Ga", 0.9989, 0.2474, 0.3749], ["In", 0.2538, 0.0024, 0.3799], ["Ga", 0.9993, 0.7503, 0.3755], ["In", 0.2542, 0.4985, 0.3791], ["Ga", 0.5004, 0.2487, 0.3824], ["In", 0.7433, 0.9983, 0.3789], ["Ga", 0.5019, 0.7454, 0.38], ["In", 0.7477, 0.5018, 0.3797], ["As", 0.1151, 0.125, 0.3307], ["As", 0.385, 0.375, 0.3307], ["As", 0.1151, 0.625, 0.3307], ["As", 0.385, 0.875, 0.3307], ["As", 0.6151, 0.125, 0.3307], ["As", 0.885, 0.375, 0.3307], ["As", 0.6151, 0.625, 0.3307], ["As", 0.885, 0.875, 0.3307], ["Ga", 0.0, 0.0, 0.2835], ["In", 0.25, 0.25, 0.2835], ["Ga", 0.0, 0.5, 0.2835], ["In", 0.25, 0.75, 0.2835], ["Ga", 0.5, 0.0, 0.2835], ["In", 0.75, 0.25, 0.2835], ["Ga", 0.5, 0.5, 0.2835], ["In", 0.75, 0.75, 0.2835], ["As", 0.1151, 0.375, 0.2362], ["As", 0.385, 0.125, 0.2362], ["As", 0.1151, 0.875, 0.2362], ["As", 0.385, 0.625, 0.2362], ["As", 0.6151, 0.375, 0.2362], ["As", 0.885, 0.125, 0.2362], ["As", 0.6151, 0.875, 0.2362], ["As", 0.885, 0.625, 0.2362], ["Ga", 0.0, 0.25, 0.189], ["In", 0.25, 0.0, 0.189], ["Ga", 0.0, 0.75, 0.189], ["In", 0.25, 0.5, 0.189], ["Ga", 0.5, 0.25, 0.189], ["In", 0.75, 0.0, 0.189], ["Ga", 0.5, 0.75, 0.189], ["In", 0.75, 0.5, 0.189], ["As", 0.1151, 0.125, 0.1417], ["As", 0.385, 0.375, 0.1417], ["As", 0.1151, 0.625, 0.1417], ["As", 0.385, 0.875, 0.1417], ["As", 0.6151, 0.125, 0.1417], ["As", 0.885, 0.375, 0.1417], ["As", 0.6151, 0.625, 0.1417], ["As", 0.885, 0.875, 0.1417], ["Ga", 0.9973, 0.9998, 0.0928], ["In", 0.2573, 0.2412, 0.0975], ["Ga", 0.9972, 0.4985, 0.0985], ["In", 0.2526, 0.7487, 0.0924], ["Ga", 0.5004, 0.9996, 0.0987], ["In", 0.7418, 0.2629, 0.0901], ["Ga", 0.4988, 0.5051, 0.0919], ["In", 0.7542, 0.7491, 0.096], ["As", 0.1262, 0.3799, 0.0578], ["As", 0.3854, 0.1115, 0.0502], ["As", 0.108, 0.8606, 0.0427], ["As", 0.3983, 0.6419, 0.0414], ["As", 0.5926, 0.3809, 0.0384], ["As", 0.8956, 0.1404, 0.046], ["As", 0.6291, 0.8952, 0.0539], ["As", 0.8718, 0.6063, 0.0514], ["Ga", 0.0473, 0.2438, 0.0071], ["In", 0.2481, 0.9937, 0.0019], ["Ga", 0.0175, 0.6909, 0.0069], ["In", 0.2614, 0.4918, 0.0079], ["Ga", 0.4463, 0.253, 0.9953], ["In", 0.7349, 0.041, 0.0043], ["Ga", 0.5402, 0.7779, 0.0012], ["In", 0.7184, 0.5277, 0.9931], ["O", 0.6706, 0.5965, 0.8846], ["Hf", 0.082, 0.6225, 0.843], ["O", 0.8041, 0.4171, 0.6867], ["Hf", 0.4707, 0.4683, 0.7793], ["O", 0.1618, 0.2654, 0.537], ["O", 0.226, 0.7148, 0.5409], ["O", 0.354, 0.8088, 0.8218], ["O", 0.5556, 0.3265, 0.8173], ["O", 0.7457, 0.9788, 0.5752], ["O", 0.1081, 0.5918, 0.4935], ["O", 0.4288, 0.6783, 0.9045], ["Hf", 0.18, 0.3646, 0.8285], ["Si", 0.496, 0.0323, 0.7511], ["O", 0.5268, 0.8717, 0.9524], ["O", 0.924, 0.2223, 0.6933], ["O", 0.3397, 0.3627, 0.7982], ["O", 0.5111, 0.8988, 0.871], ["O", 0.6213, 0.3319, 0.9125], ["O", 0.8406, 0.4521, 0.9571], ["O", 0.901, 0.8186, 0.6165], ["Hf", 0.8239, 0.8332, 0.6697], ["Hf", 0.3607, 0.6469, 0.7195], ["Si", 0.9311, 0.0841, 0.6983], ["Hf", 0.4008, 0.1995, 0.8087], ["O", 0.3226, 0.3969, 0.6433], ["O", 0.708, 0.5397, 0.8006], ["O", 0.1522, 0.0027, 0.7659], ["O", 0.0512, 0.5965, 0.5776], ["Hf", 0.4577, 0.0246, 0.9124], ["Hf", 0.8735, 0.8193, 0.9297], ["O", 0.5184, 0.923, 0.7823], ["O", 0.3432, 0.8764, 0.4971], ["Hf", 0.915, 0.9213, 0.5671], ["O", 0.236, 0.4907, 0.5548], ["O", 0.3771, 0.4548, 0.7183], ["O", 0.1996, 0.1858, 0.6131], ["Hf", 0.3574, 0.6367, 0.8492], ["Si", 0.6691, 0.2082, 0.9286], ["Si", 0.0086, 0.5178, 0.6176], ["Si", 0.4879, 0.8478, 0.8234], ["O", 0.3892, 0.1576, 0.9486], ["O", 0.7563, 0.7518, 0.539], ["O", 0.7292, 0.6846, 0.6879], ["O", 0.6208, 0.5047, 0.6665], ["O", 0.4442, 0.6583, 0.6633], ["O", 0.8253, 0.1939, 0.5254], ["O", 0.8064, 0.9116, 0.9712], ["Hf", 0.21, 0.0945, 0.712], ["Si", 0.5055, 0.3276, 0.5612], ["Hf", 0.8834, 0.4791, 0.8041], ["O", 0.161, 0.925, 0.8389], ["O", 0.6048, 0.1013, 0.907], ["Hf", 0.87, 0.2141, 0.8588], ["O", 0.3026, 0.8018, 0.7314], ["O", 0.7931, 0.367, 0.8445], ["O", 0.7751, 0.843, 0.7977], ["O", 0.2234, 0.1977, 0.8086], ["Hf", 0.0168, 0.6344, 0.7196], ["O", 0.6014, 0.394, 0.7398], ["O", 0.1533, 0.1395, 0.9862], ["Hf", 0.6379, 0.1263, 0.67], ["Hf", 0.7241, 0.149, 0.568], ["O", 0.8936, 0.4498, 0.6057], ["O", 0.4011, 0.9121, 0.5966], ["O", 0.5128, 0.2372, 0.6743], ["O", 0.5638, 0.7337, 0.8298], ["O", 0.6548, 0.8419, 0.6407], ["O", 0.0594, 0.0531, 0.6856], ["O", 0.5524, 0.9761, 0.526], ["O", 0.8048, 0.1975, 0.9159], ["O", 0.0699, 0.3259, 0.955], ["Hf", 0.4794, 0.3968, 0.6687], ["O", 0.1115, 0.5742, 0.9836], ["Hf", 0.1124, 0.1079, 0.5636], ["O", 0.3939, 0.2582, 0.5802], ["O", 0.1865, 0.7271, 0.8776], ["O", 0.5589, 0.7323, 0.5768], ["O", 0.8493, 0.3421, 0.7618], ["O", 0.5975, 0.2389, 0.5436], ["Hf", 0.6799, 0.2638, 0.7733], ["O", 0.316, 0.0504, 0.6669], ["O", 0.6314, 0.6758, 0.9689], ["O", 0.9392, 0.0468, 0.8424], ["Hf", 0.175, 0.8906, 0.8998], ["O", 0.9049, 0.9072, 0.5008], ["O", 0.6478, 0.186, 0.9801], ["O", 0.557, 0.3925, 0.6041], ["O", 0.7316, 0.2418, 0.6234], ["O", 0.4001, 0.1051, 0.8596], ["O", 0.2332, 0.328, 0.8854], ["O", 0.3597, 0.6052, 0.7836], ["O", 0.826, 0.0124, 0.6749], ["Hf", 0.5986, 0.6775, 0.6415], ["O", 0.9122, 0.0497, 0.749], ["O", 0.9353, 0.6784, 0.9549], ["O", 0.756, 0.1466, 0.8168], ["Hf", 0.1966, 0.4142, 0.6904], ["Si", 0.1545, 0.5943, 0.5432], ["Hf", 0.3709, 0.0926, 0.6103], ["Hf", 0.8298, 0.9996, 0.7977], ["O", 0.2278, 0.5288, 0.8474], ["O", 0.3008, 0.9403, 0.9393], ["O", 0.019, 0.5067, 0.8851], ["O", 0.5543, 0.0115, 0.706], ["O", 0.3653, 0.0786, 0.7566], ["O", 0.4604, 0.4123, 0.5245], ["O", 0.0932, 0.0868, 0.4968], ["O", 0.0284, 0.2555, 0.8413], ["Si", 0.6608, 0.6585, 0.5515], ["Hf", 0.5776, 0.7463, 0.9088], ["O", 0.102, 0.7159, 0.7842], ["O", 0.947, 0.7828, 0.7098], ["O", 0.1114, 0.4238, 0.6293], ["O", 0.5426, 0.6059, 0.7417], ["O", 0.555, 0.0704, 0.6127], ["Si", 0.9063, 0.3482, 0.7121], ["Hf", 0.1127, 0.089, 0.8318], ["O", 0.1632, 0.0929, 0.8935], ["O", 0.991, 0.598, 0.6589], ["O", 0.2069, 0.2607, 0.7148], ["O", 0.8726, 0.5718, 0.7484], ["O", 0.9531, 0.0773, 0.5833], ["O", 0.8965, 0.4262, 0.4958], ["Hf", 0.6308, 0.4416, 0.8637], ["Hf", 0.2265, 0.2266, 0.9342], ["Hf", 0.2105, 0.8464, 0.7808], ["O", 0.7138, 0.1819, 0.7218], ["O", 0.3206, 0.344, 0.9774], ["Hf", 0.2364, 0.3448, 0.5873], ["O", 0.4803, 0.5132, 0.8446], ["Hf", 0.9972, 0.4841, 0.9452], ["O", 0.7489, 0.8, 0.8862], ["Hf", 0.6984, 0.5463, 0.7266], ["Hf", 0.7379, 0.4196, 0.6247], ["O", 0.1928, 0.5832, 0.7101], ["O", 0.5503, 0.1406, 0.7779], ["Hf", 0.7404, 0.7017, 0.8311], ["O", 0.6955, 0.581, 0.5941], ["Hf", 0.2724, 0.8814, 0.5553], ["O", 0.0542, 0.4773, 0.8018], ["O", 0.0248, 0.4188, 0.7132], ["O", 0.9018, 0.6379, 0.8345], ["Hf", 0.5802, 0.9118, 0.5832], ["O", 0.0209, 0.8908, 0.9194], ["O", 0.2816, 0.0532, 0.5561], ["O", 0.6207, 0.5925, 0.5094], ["O", 0.1043, 0.9235, 0.5647]]}, "structure_after_r2scan": {"lattice_angstrom": [[11.782, 0.0, 0.0], [0.0, 11.782, 0.0], [0.0, 0.0, 31.169]], "sites_fractional": [["Ga", 0.9946, 0.999, 0.4624], ["In", 0.1999, 0.2193, 0.4717], ["Ga", 0.9966, 0.5044, 0.4631], ["In", 0.2404, 0.7296, 0.4662], ["Ga", 0.4635, 0.9623, 0.474], ["In", 0.8045, 0.2972, 0.4708], ["Ga", 0.5299, 0.4925, 0.4804], ["In", 0.782, 0.7827, 0.4716], ["As", 0.111, 0.369, 0.4209], ["As", 0.3799, 0.1265, 0.433], ["As", 0.115, 0.867, 0.4213], ["As", 0.3973, 0.6102, 0.4302], ["As", 0.6245, 0.3686, 0.4282], ["As", 0.8804, 0.1311, 0.4206], ["As", 0.6094, 0.8684, 0.4274], ["As", 0.8851, 0.6394, 0.4212], ["Ga", 0.9981, 0.2468, 0.3744], ["In", 0.2541, 0.0032, 0.3795], ["Ga", 0.0003, 0.7514, 0.3742], ["In", 0.2542, 0.4987, 0.3794], ["Ga", 0.4997, 0.2484, 0.3809], ["In", 0.7426, 0.9972, 0.3787], ["Ga", 0.5003, 0.7436, 0.3792], ["In", 0.7482, 0.5017, 0.3792], ["As", 0.1151, 0.125, 0.3307], ["As", 0.385, 0.375, 0.3307], ["As", 0.1151, 0.625, 0.3307], ["As", 0.385, 0.875, 0.3307], ["As", 0.6151, 0.125, 0.3307], ["As", 0.885, 0.375, 0.3307], ["As", 0.6151, 0.625, 0.3307], ["As", 0.885, 0.875, 0.3307], ["Ga", 0.0, 0.0, 0.2835], ["In", 0.25, 0.25, 0.2835], ["Ga", 0.0, 0.5, 0.2835], ["In", 0.25, 0.75, 0.2835], ["Ga", 0.5, 0.0, 0.2835], ["In", 0.75, 0.25, 0.2835], ["Ga", 0.5, 0.5, 0.2835], ["In", 0.75, 0.75, 0.2835], ["As", 0.1151, 0.375, 0.2362], ["As", 0.385, 0.125, 0.2362], ["As", 0.1151, 0.875, 0.2362], ["As", 0.385, 0.625, 0.2362], ["As", 0.6151, 0.375, 0.2362], ["As", 0.885, 0.125, 0.2362], ["As", 0.6151, 0.875, 0.2362], ["As", 0.885, 0.625, 0.2362], ["Ga", 0.0, 0.25, 0.189], ["In", 0.25, 0.0, 0.189], ["Ga", 0.0, 0.75, 0.189], ["In", 0.25, 0.5, 0.189], ["Ga", 0.5, 0.25, 0.189], ["In", 0.75, 0.0, 0.189], ["Ga", 0.5, 0.75, 0.189], ["In", 0.75, 0.5, 0.189], ["As", 0.1151, 0.125, 0.1417], ["As", 0.385, 0.375, 0.1417], ["As", 0.1151, 0.625, 0.1417], ["As", 0.385, 0.875, 0.1417], ["As", 0.6151, 0.125, 0.1417], ["As", 0.885, 0.375, 0.1417], ["As", 0.6151, 0.625, 0.1417], ["As", 0.885, 0.875, 0.1417], ["Ga", 0.9967, 0.0012, 0.0928], ["In", 0.2561, 0.2423, 0.0972], ["Ga", 0.9962, 0.4991, 0.0983], ["In", 0.2509, 0.7506, 0.092], ["Ga", 0.5002, 0.0004, 0.0976], ["In", 0.7412, 0.2629, 0.0902], ["Ga", 0.4985, 0.5056, 0.0913], ["In", 0.7517, 0.7514, 0.096], ["As", 0.1244, 0.3808, 0.0567], ["As", 0.3836, 0.1126, 0.0486], ["As", 0.1047, 0.8628, 0.0421], ["As", 0.3984, 0.6444, 0.0411], ["As", 0.5922, 0.3799, 0.0378], ["As", 0.8969, 0.1435, 0.0462], ["As", 0.6295, 0.8972, 0.052], ["As", 0.8685, 0.6062, 0.0516], ["Ga", 0.0463, 0.2465, 0.0051], ["In", 0.2447, 0.9961, 0.0002], ["Ga", 0.0146, 0.6928, 0.0077], ["In", 0.2601, 0.4952, 0.0075], ["Ga", 0.4406, 0.2552, 0.9938], ["In", 0.7384, 0.0439, 0.0034], ["Ga", 0.5393, 0.7797, 0.9994], ["In", 0.7173, 0.5277, 0.9922], ["O", 0.6696, 0.595, 0.8818], ["Hf", 0.0818, 0.6228, 0.8404], ["O", 0.8058, 0.4178, 0.6843], ["Hf", 0.4699, 0.4686, 0.7763], ["O", 0.1619, 0.2644, 0.5347], ["O", 0.2256, 0.7118, 0.5392], ["O", 0.3568, 0.8071, 0.818], ["O", 0.5563, 0.3277, 0.8137], ["O", 0.745, 0.978, 0.5688], ["O", 0.1126, 0.5886, 0.4904], ["O", 0.4294, 0.6769, 0.9013], ["Hf", 0.1805, 0.3641, 0.8259], ["Si", 0.4963, 0.0322, 0.7487], ["O", 0.5265, 0.8726, 0.9504], ["O", 0.9252, 0.2222, 0.6904], ["O", 0.3392, 0.3622, 0.7948], ["O", 0.5085, 0.8992, 0.8692], ["O", 0.6217, 0.3312, 0.9097], ["O", 0.8379, 0.4541, 0.9547], ["O", 0.8979, 0.8149, 0.6137], ["Hf", 0.8224, 0.833, 0.6668], ["Hf", 0.3607, 0.6482, 0.7161], ["Si", 0.9312, 0.0838, 0.6947], ["Hf", 0.4006, 0.199, 0.8061], ["O", 0.3287, 0.3907, 0.6405], ["O", 0.7067, 0.5409, 0.7972], ["O", 0.1495, 0.9991, 0.7625], ["O", 0.0526, 0.5871, 0.5734], ["Hf", 0.457, 0.0258, 0.9109], ["Hf", 0.8728, 0.8187, 0.9282], ["O", 0.5214, 0.9259, 0.781], ["O", 0.3352, 0.8766, 0.4934], ["Hf", 0.9141, 0.912, 0.5632], ["O", 0.2431, 0.4871, 0.5512], ["O", 0.3761, 0.4547, 0.7149], ["O", 0.199, 0.1857, 0.6098], ["Hf", 0.3569, 0.6369, 0.846], ["Si", 0.6709, 0.2085, 0.9267], ["Si", 0.0119, 0.5106, 0.6144], ["Si", 0.4888, 0.8489, 0.8214], ["O", 0.3869, 0.1598, 0.9467], ["O", 0.7699, 0.7458, 0.5364], ["O", 0.7281, 0.6856, 0.6851], ["O", 0.6223, 0.5056, 0.6632], ["O", 0.4453, 0.6618, 0.6599], ["O", 0.8491, 0.2048, 0.5224], ["O", 0.8111, 0.9198, 0.9675], ["Hf", 0.2091, 0.0924, 0.7097], ["Si", 0.52, 0.3146, 0.5599], ["Hf", 0.8816, 0.48, 0.8004], ["O", 0.1751, 0.9303, 0.8367], ["O", 0.604, 0.1017, 0.9058], ["Hf", 0.8706, 0.2148, 0.8553], ["O", 0.3017, 0.802, 0.7288], ["O", 0.7925, 0.3671, 0.841], ["O", 0.7773, 0.8431, 0.7967], ["O", 0.2236, 0.1967, 0.8054], ["Hf", 0.0181, 0.632, 0.7156], ["O", 0.5995, 0.3936, 0.7355], ["O", 0.1496, 0.1409, 0.9838], ["Hf", 0.6397, 0.123, 0.667], ["Hf", 0.7621, 0.149, 0.5678], ["O", 0.898, 0.4398, 0.6029], ["O", 0.3969, 0.9088, 0.5927], ["O", 0.5159, 0.2348, 0.6726], ["O", 0.5658, 0.7357, 0.8273], ["O", 0.6558, 0.843, 0.6375], ["O", 0.0593, 0.0526, 0.6817], ["O", 0.5433, 0.9686, 0.5229], ["O", 0.8052, 0.1974, 0.912], ["O", 0.07, 0.3309, 0.9532], ["Hf", 0.4847, 0.3941, 0.6675], ["O", 0.1103, 0.579, 0.9839], ["Hf", 0.1076, 0.1088, 0.5613], ["O", 0.4026, 0.2484, 0.5762], ["O", 0.1915, 0.7283, 0.8727], ["O", 0.5676, 0.7333, 0.5729], ["O", 0.8503, 0.3412, 0.7586], ["O", 0.6213, 0.2312, 0.5453], ["Hf", 0.6798, 0.2635, 0.7698], ["O", 0.314, 0.0478, 0.6644], ["O", 0.6293, 0.6766, 0.9671], ["O", 0.9416, 0.0478, 0.8386], ["Hf", 0.1777, 0.8893, 0.8972], ["O", 0.9038, 0.9051, 0.4968], ["O", 0.6545, 0.1881, 0.9781], ["O", 0.5631, 0.3839, 0.6031], ["O", 0.7408, 0.239, 0.6237], ["O", 0.4015, 0.1057, 0.8572], ["O", 0.2339, 0.3267, 0.8824], ["O", 0.36, 0.6053, 0.7802], ["O", 0.8264, 0.0141, 0.6701], ["Hf", 0.5995, 0.6779, 0.6379], ["O", 0.9106, 0.0457, 0.7448], ["O", 0.9305, 0.68, 0.9561], ["O", 0.7583, 0.1473, 0.8126], ["Hf", 0.2016, 0.4126, 0.6871], ["Si", 0.1584, 0.589, 0.5403], ["Hf", 0.3694, 0.0863, 0.6077], ["Hf", 0.8316, 0.9994, 0.7946], ["O", 0.2273, 0.5285, 0.8433], ["O", 0.2995, 0.9401, 0.938], ["O", 0.0234, 0.5191, 0.8866], ["O", 0.5562, 0.0094, 0.704], ["O", 0.3649, 0.0766, 0.7539], ["O", 0.4768, 0.3999, 0.5228], ["O", 0.0924, 0.0867, 0.4944], ["O", 0.0291, 0.2566, 0.8388], ["Si", 0.6692, 0.6571, 0.5488], ["Hf", 0.577, 0.7459, 0.9071], ["O", 0.1004, 0.7158, 0.7811], ["O", 0.9479, 0.7798, 0.7053], ["O", 0.118, 0.4207, 0.6258], ["O", 0.5412, 0.6057, 0.738], ["O", 0.5491, 0.0645, 0.6123], ["Si", 0.9083, 0.3482, 0.7093], ["Hf", 0.1152, 0.09, 0.8309], ["O", 0.1625, 0.0935, 0.8924], ["O", 0.9925, 0.5932, 0.6549], ["O", 0.2074, 0.2585, 0.7115], ["O", 0.8731, 0.5714, 0.7447], ["O", 0.942, 0.0745, 0.5799], ["O", 0.8861, 0.4371, 0.4921], ["Hf", 0.63, 0.4406, 0.8609], ["Hf", 0.2239, 0.2304, 0.9328], ["Hf", 0.21, 0.8456, 0.7785], ["O", 0.7139, 0.1804, 0.719], ["O", 0.3183, 0.3479, 0.9755], ["Hf", 0.2457, 0.3411, 0.5842], ["O", 0.48, 0.5132, 0.8411], ["Hf", 0.9951, 0.4902, 0.9455], ["O", 0.7483, 0.7973, 0.885], ["Hf", 0.6979, 0.548, 0.7234], ["Hf", 0.7413, 0.4165, 0.6229], ["O", 0.1941, 0.5833, 0.7057], ["O", 0.5489, 0.1432, 0.7743], ["Hf", 0.7405, 0.7012, 0.8296], ["O", 0.699, 0.5778, 0.5911], ["Hf", 0.268, 0.88, 0.5521], ["O", 0.0516, 0.476, 0.801], ["O", 0.027, 0.4187, 0.7102], ["O", 0.9012, 0.6359, 0.8316], ["Hf", 0.5799, 0.9146, 0.58], ["O", 0.0201, 0.8819, 0.9121], ["O", 0.2741, 0.0507, 0.5538], ["O", 0.6262, 0.5953, 0.5059], ["O", 0.0965, 0.9223, 0.5613]]}, "definitions": "The barrier for holes is the channel's valence edge less the insulator's, and that for electrons is the insulator's conduction edge less the channel's. By our own rule, the glass's valence edge passes over one filled level for every 20 anions, which in oxides usually puts it 0.2 to 0.7 eV under the highest, and with nitrogen can put it further. Its conduction edge passes over up to as many empty levels that are spread over fewer than ten atoms.", "run_times": ["r²SCAN and HSE06 on the channel's crystal in our DFT code (8 atoms): 279 s on 16 vCPUs (AMD EPYC).", "melt, quench and vibrations of the glass with PET-MAD, 6 runs (105 atoms): 2,193 to 2,435 s each on 4 vCPUs (AMD EPYC).", "r²SCAN relaxation of the glass in our DFT code, 6 runs (105 atoms): 224 to 977 s each on 16 vCPUs (AMD EPYC, Intel Xeon).", "levels of the glass in our DFT code, once with HSE06 and twice with dielectric-dependent PBE0, 6 runs (105 atoms): 405 to 776 s each on 16 vCPUs (AMD EPYC, Intel Xeon).", "melt and quench of the insulator on the channel with PET-MAD, 10 runs (235 atoms): 498 to 1,116 s each on 16 vCPUs (AMD EPYC, Intel Xeon).", "r²SCAN relaxation of the stack in our DFT code, 10 runs (235 atoms): 388 to 716 s each on 16 vCPUs (Intel Xeon)."]}